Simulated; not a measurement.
{"formula": "C16H17ClO4", "space_group": "P-1", "property": "effective masses", "method": {"name": "r²SCAN+rVV10 without spin–orbit coupling or phonons, as the bare bands' conductivity masses, averaged over each edge's carriers at 300 K", "program": "The DFT code and BoltzTraP2 26.3.1"}, "notes": ["A carrier's mass is the harmonic mean over directions.", "The distance to the next band is the least at one k-point, among the states within 0.1 eV of the edge.", "A density-of-states mass gives the effective density of states at 300 K, and can lie under the conductivity mass where a band isn't parabolic.", "Values are capped at 50 mₑ. A heavier mass is only rough, and the interpolation's noise can make it far too light.", "Coordinates of k are in the reciprocal axes of the conventional cell.", "The remaining notes are on the crystal's structure and ground state.", "In a crystal of molecules, the gap in r²SCAN+rVV10 was typically 35 to 45% narrower than by G₀W₀ in our tests."], "values": {"electron_mass_mₑ": 5.7, "electron_masses_by_direction_mₑ": {"at 5° from c": 3.3, "at 11° from [1−10]": 6.2, "at 15° from [11−1]": 17}, "electron_density_of_states_mass_mₑ": 6.9, "effective_density_of_conduction_states_at_300_K_per_cm3": 4.5e+20, "conduction_bottom_at": "zone-boundary point k = (0.5, 0, 0)", "distance_to_the_next_conduction_band_eV": 0.01, "hole_mass_mₑ": 17, "hole_masses_by_direction_mₑ": {"at 14° from [01−1]": 9.8, "at 16° from [011]": 19, "at 7° from the normal to the bc plane": "over 50"}, "hole_density_of_states_mass_mₑ": 11, "effective_density_of_valence_states_at_300_K_per_cm3": 9e+20, "valence_top_at": "zone-boundary point k = (0, 0.5, 0)", "distance_to_the_next_valence_band_eV": 0.0}, "structure": {"cell": {"a": 8.936, "b": 9.42, "c": 9.517, "alpha": 74.71, "beta": 72.57, "gamma": 74.08}, "sites": [["C", "2i", 0.0221, 0.1961, 0.3075], ["C", "2i", 0.092, 0.0501, 0.2834], ["C", "2i", 0.0936, 0.3167, 0.2244], ["C", "2i", 0.114, 0.5082, 0.6514], ["C", "2i", 0.1548, 0.2389, 0.791], ["C", "2i", 0.1651, 0.3425, 0.6556], ["C", "2i", 0.2096, 0.0852, 0.7942], ["C", "2i", 0.2313, 0.2891, 0.5217], ["C", "2i", 0.2349, 0.0232, 0.1748], ["C", "2i", 0.2392, 0.2856, 0.1183], ["C", "2i", 0.2545, 0.7568, 0.2291], ["C", "2i", 0.2768, 0.0339, 0.6592], ["C", "2i", 0.287, 0.1365, 0.5226], ["C", "2i", 0.3101, 0.1417, 0.093], ["C", "2i", 0.3398, 0.7806, 0.7866], ["C", "2i", 0.4432, 0.6952, 0.3739], ["H", "2i", 0.0339, 0.9595, 0.3519], ["H", "2i", 0.0876, 0.7865, 0.6055], ["H", "2i", 0.1024, 0.2785, 0.896], ["H", "2i", 0.1018, 0.5701, 0.5394], ["H", "2i", 0.1261, 0.7706, 0.2417], ["H", "2i", 0.2028, 0.5498, 0.6796], ["H", "2i", 0.2001, 0.0071, 0.901], ["H", "2i", 0.2193, 0.7724, 0.857], ["H", "2i", 0.2393, 0.3688, 0.4152], ["H", "2i", 0.3236, 0.6659, 0.169], ["H", "2i", 0.3381, 0.0945, 0.419], ["H", "2i", 0.4014, 0.6727, 0.7544], ["H", "2i", 0.4077, 0.8096, 0.8496], ["H", "2i", 0.4213, 0.1221, 0.008], ["H", "2i", 0.4486, 0.6599, 0.4909], ["H", "2i", 0.5115, 0.605, 0.3123], ["H", "2i", 0.4955, 0.7946, 0.324], ["O", "2i", 0.0358, 0.4618, 0.2406], ["O", "2i", 0.2781, 0.7279, 0.3726], ["O", "2i", 0.3107, 0.8862, 0.1359], ["O", "2i", 0.3331, 0.8865, 0.6501], ["Cl", "2i", 0.3322, 0.4328, 0.0139]], "relaxed_in": "r²SCAN+rVV10", "starting_structure": "a measured one from the Crystallography Open Database"}, "ground_state": {"method": "r²SCAN+rVV10", "program": "dft", "energy_above_hull_meV_per_atom": 243, "magnetic_order": "none"}, "notes_on_the_results": {"notes": ["The conduction band comes within 0.02 eV of its bottom at a point near k = (0.3, −0.3, 0.03) too.", "The valence band comes within 0.02 eV of its top at a point near k = (0.3, −0.3, 0.03) too.", "Holes, whose edge lies at the zone-boundary point k = (0, 0.5, 0): 9.79 mₑ at 14° from [01−1], 18.6 at 16° from [011] and 52 at 7° from the normal to the bc plane, with a harmonic mean of 17.1. Their band comes within 0.02 eV of that edge at a point near k = (0.3, −0.3, 0.03), where the gap counts as direct. Their density-of-states mass, with all bands and valleys, is 10.8 mₑ. At the edge's own wavevector, the next band lies 0.12 eV lower. Among the states within 0.1 eV of the edge, that vertical distance falls to zero.", "The remaining notes are on the crystal's structure and ground state.", "Its volume ends 6% smaller than in the measured structure from which it began. The calculation leaves out thermal and zero-point expansion."], "on_the_method": {"known_error": "We have no test on crystals of molecules or on bands as narrow as its electrons' and holes', whose masses depend strongly on the functional, and whose real carriers often hop as small polarons."}}, "run_times": {"this_property": ["r²SCAN+rVV10 single point with band energies, 6 runs (76 atoms, 18 k-points): from 11 s (bands at 2 k-points) to 2.2 min (bands at 320 k-points) on 16 vCPUs (Intel Xeon), summing to 7.5 min.", "BoltzTraP2, band interpolation and Boltzmann transport (76 atoms, 8 bands, 412 irreducible k-points): 8 s on 4 vCPUs (Intel Xeon).", "Together these used 2.0 vCPU-hours."]}}